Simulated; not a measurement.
{"formula": "SrCaAuSb", "space_group": "F-43m", "property": "Bader charges", "method": {"name": "r²SCAN+rVV10, with Bader's analysis of the density", "program": "our DFT code", "known_error": "In our tests on over 100 crystals, our DFT code's and VASP's mean charges of an element differed by 0.01 e in the median, and by about 0.3 e at most, in perchlorates, where our DFT code's match a calculation with all the electrons."}, "notes": ["A Bader charge is not an oxidation state: in a salt it's usually smaller, and in an alloy it also counts how the atoms share the space.", "Our own script averages the atoms' charges, and gives any maximum of the density on a bond between two like atoms of a non-metal or metalloid to those atoms.", "The values leave out spin–orbit coupling.", "The remaining notes are on the crystal's structure and ground state.", "Without spin–orbit coupling, a narrow gap in r²SCAN+rVV10 of a compound of Sb, Te, Hg or Tl can be too wide as well as too narrow.", "With spin–orbit coupling a gap in r²SCAN+rVV10 is usually too narrow, so it needn't be nearer the real one than the gap without."], "values": {"mean_charges_e": {"Sr": 1.38, "Ca": 1.42, "Au": -1.17, "Sb": -1.62}, "mean_basin_volumes_Å3": {"Sr": 19.0, "Ca": 15.1, "Au": 35.0, "Sb": 42.7}}, "structure": {"cell": {"a": 7.646}, "sites": [["Sr", "4a", 0, 0, 0], ["Ca", "4b", 0.5, 0.5, 0.5], ["Au", "4c", 0.25, 0.25, 0.25], ["Sb", "4d", 0.75, 0.75, 0.75]], "relaxed_in": "r²SCAN+rVV10", "starting_structure": "a calculated one from the Alexandria database"}, "ground_state": {"method": "r²SCAN+rVV10", "program": "our DFT code", "energy_above_hull_meV_per_atom": 47, "magnetic_order": "none"}, "run_times": {"this_property": ["Our DFT code, r²SCAN+rVV10 single point with Bader charges (4 atoms, 7×7×7 k-mesh): 8 s on 4 vCPUs (AMD EPYC)."]}}